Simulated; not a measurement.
{"formula": "Mn4Sb3Te", "space_group": "P-6m2", "property": "plasma frequency and Fermi velocity", "method": {"name": "r²SCAN", "program": "The DFT code and BoltzTraP2 26.3.1", "known_error": "In our tests on 28 metals, its plasma frequencies missed the measured ones by 13% in the median and were mostly too high, most of all in the magnets Fe and FeSn, at 1.7 and 2.6 times the measured."}, "notes": ["BoltzTraP2 interpolated the bands from 920 irreducible k-points. The sums over the Fermi surface are at 300 K, without spin–orbit coupling. The plasma frequency is Drude's, unscreened. All electrons are taken to have one mean free path λ, which isn't calculated. Correlations that make electrons heavier are left out.", "These are the figures of the magnetic order that is given, and can change much with that order.", "The remaining notes are on the crystal's structure and ground state.", "r²SCAN can give a metal moments that are too large, or that the real one lacks, and can choose the wrong order.", "r²SCAN's large moments on Mn made several metals' volumes over 5% too large in our tests."], "caution": "The crystal's structure or ground state is in some doubt; see the notes after the results.", "values": {"plasma_frequency_eV": 2.68, "rms_fermi_velocity_1e5_m_per_s": 4.19, "resistivity_times_mean_free_path_1e-16_ohm_m2": 31.1, "lowest_plasma_frequency_eV": 0.87, "highest_plasma_frequency_eV": 3.23, "resistivity_times_mean_free_path_along_best_axis_1e-16_ohm_m2": 21.6, "resistivity_times_mean_free_path_along_worst_axis_1e-16_ohm_m2": 248}, "structure": {"cell": {"a": 4.143, "c": 12.137}, "sites": [["Mn", "2g", 0, 0, 0.1209], ["Mn", "2g", 0, 0, 0.3679], ["Sb", "1c", "1/3", "2/3", 0], ["Sb", "2i", "2/3", "1/3", 0.2359], ["Te", "1d", "1/3", "2/3", 0.5]], "relaxed_in": "r²SCAN", "starting_structure": "a calculated one, made by putting other elements into a structure from the Materials Project or the Crystallography Open Database and relaxing it with the learned potential PET-OMat"}, "ground_state": {"method": "r²SCAN", "program": "dft", "energy_above_hull_meV_per_atom": 49, "magnetic_order": "antiferromagnetic", "kind_of_order_is_decided_in_this_method": false}, "notes_on_the_results": {"notes": ["The plasma frequency is 3.23 eV in the ab plane and 0.87 along c, with a root mean square of 2.68. On their own k-mesh, these sums have 0.35 states per eV and atom at the Fermi level.", "The resistivity times λ is 21.6 × 10⁻¹⁶ Ω m² in the ab plane and 248 along c, with a harmonic mean of 31.1.", "The remaining notes are on the crystal's structure and ground state.", "The magnetic order is undecided, since the lowest states are too close to rank with confidence."]}, "run_times": {"this_property": ["r²SCAN single point with band energies, 11 runs (16 atoms, 432 k-points, spin-polarised): from 33 s (bands at 32 k-points) to 3.2 min (bands at 320 k-points) on 16 vCPUs (AMD EPYC), summing to 24 min.", "BoltzTraP2, band interpolation and Boltzmann transport, 5 runs (16 atoms): from 6 s (20 bands, 32 irreducible k-points) to 15 s (22 bands, 920 irreducible k-points) on 4 vCPUs (AMD EPYC), summing to 44 s.", "Together these used 6.4 vCPU-hours."]}}